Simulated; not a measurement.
{"formula": "GaOF", "space_group": "Pmmn", "property": "electric field gradients and quadrupole couplings", "method": {"name": "r²SCAN+rVV10", "program": "dft", "known_error": "In our tests on 74 crystals, 83 quadrupole couplings of various elements lay typically 10% from the measured ones, and within 25% four times in five, though small ones can be far off."}, "notes": ["The gradients are for atoms at rest. Vzz is the tensor's principal value of largest size. A coupling is the size of eQVzz/h, for the isotope's tabulated quadrupole moment Q (Stone, IAEA, INDC(NDS)-0833, 2021).", "The remaining notes are on the crystal's structure and ground state.", "The gap in r²SCAN+rVV10 is typically 20 to 30% too narrow, by our tests."], "caution": "Some of these results are doubtful; see the notes after them.", "values": {"sites": {"Ga": {"Vzz_1e21_V_per_m2": -5.27, "asymmetry": 0.9, "Vzz_axis": "along b (towards a neighbouring O)", "isotope": "69Ga", "quadrupole_coupling_size_MHz": 21.8, "highest_NQR_line_MHz": 12.3}, "O": {"Vzz_1e21_V_per_m2": 4.34, "asymmetry": 0.16, "isotope": "17O", "quadrupole_coupling_size_MHz": 2.69, "highest_NQR_line_MHz": 0.802}, "F": {"Vzz_1e21_V_per_m2": 9.59, "asymmetry": 0.91}}}, "structure": {"origin_choice": 2, "cell": {"a": 2.99, "b": 3.767, "c": 5.652}, "sites": [["Ga", "2a", 0.25, 0.25, 0.1579], ["O", "2b", 0.25, 0.75, 0.0873], ["F", "2b", 0.25, 0.75, 0.6277]], "relaxed_in": "r²SCAN+rVV10", "starting_structure": "a calculated one from the Open Quantum Materials Database"}, "ground_state": {"method": "r²SCAN+rVV10", "program": "dft", "energy_above_hull_meV_per_atom": 64, "magnetic_order": "none"}, "notes_on_the_results": {"notes": ["By Löwdin's projections, Ga's p orbital along the axis of Vzz holds 0.42 electrons, and the two across it 0.38 each on average. These counts move charge from anions to cations, so they compare only between sites with like neighbours, and to about 0.03 electron. In our tests an imbalance of under 0.2 electron followed the gradient poorly.", "Where the asymmetry is near 1, Vzz's sign and axis say little.", "The remaining notes are on the crystal's structure and ground state.", "Another structure of this formula, one from OQMD in space group P4_12_12, lies 48 meV per atom below the crystal."]}, "run_times": {"this_property": ["r²SCAN+rVV10 single point with electric field gradients (6 atoms, 600 k-points): 15 s on 4 vCPUs (Intel Xeon).", "r²SCAN+rVV10 single point (6 atoms, 600 k-points): 10 s on 4 vCPUs (Intel Xeon).", "Together these used 1.7 vCPU-minutes."]}}